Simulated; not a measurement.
{"property": "core-level binding energies and their shifts (XPS)", "surface": "bare TiN(100)", "species": "CF3COOH (trifluoroacetic acid), adsorbed whole. 2 of its O are each bonded to 1 Ti of the surface; 1 of its C is bonded to 1 N of the surface; 2 of its F are each bonded to 1 Ti of the surface.", "structure_from": "r²SCAN+rVV10 in our DFT code relaxed it, after a search with a learned potential. It's the lowest structure found in which the adsorbate stays whole, but the search also met a lower product of a reaction. In that functional it lies at -1.86 eV from the clean slab and the free adsorbate.", "series": ["Core levels after adsorption of the carboxylic acids, RCOOH, on bare TiN(100), changing the group R", "Core levels after adsorption of CF3COOH on the bare (100) faces of cubic nitrides and carbides, changing the compound", "Core levels after adsorption of CF3COOH on the metals, nitrides and oxides that meet in selective deposition, changing the surface"], "slab": "The slab was cut from the bulk crystal, with 4 atomic layers. The lowest 2 are held at the bulk's places. Here its cell has 52 Ti, 52 N, 2 O, 2 C, 3 F and H in all, on 1.16 nm², which makes 0.86 of the added species per nm².", "definition": "A binding energy is the energy that takes one electron out of that atom's core shell, with the other electrons relaxed and the nuclei held, as in the main line of an X-ray photoelectron spectrum (XPS). It counts from the Fermi level. For a shift from a gas, the clean face's work function is added. A shift is this line less the other, so that a positive one is a higher binding energy. Its initial-state part is the change in the depth of the shell's Kohn–Sham level without a hole, and its final-state part is the rest, which is negative where the hole is better screened. Satellites, multiplets and vibrations are left out.", "method": "Plane-wave PAW DFT in VASP 6.6.1, in r²SCAN, RPBE and PBEsol, all on that one structure, with a cutoff of 450 eV, real-space projectors, Gaussian smearing of 0.15 eV, a Γ-centred 3×3 mesh, and the Coulomb kernel cut off across the vacuum. The PAW files are Ti_sv, N_GW, O, C, F and H. Each energy is the difference of two self-consistent total energies, with and without the hole (ΔSCF). The hole is spherical and has no spin, and the rest of the core is frozen. The runs have no spin. The electron goes to the Fermi level. Our own classical correction, for a charge and its mirror image with the calculated dipole, takes out the repulsion of the hole's periodic images. Charges are Bader's, from critic2, and count the hole's own. They're only a rough guide to a shift, since a hole makes its atom's basin swell, and the border between two atoms of one element moves easily. So a species' gain of Bader electrons overstates what the hole draws from the slab, most of all where its atom is bonded to the surface. A bond here is a distance within about 0.4 Å of the sum of two covalent radii.", "scale": "The calculation gives only differences, so each functional is made to match one measured line of each element, which no shift depends on: F 1s at 694.31 eV in HF gas (as given by Beach, 1985); O 1s at 539.9 eV in H2O gas (as given by Ozaki et al., 2016); C 1s at 290.84 eV in CH4 gas (as given by Wang and Chong, 2025); Ti 2p3/2 at 453.8 eV from the Fermi level in titanium (as given by the X-Ray Data Booklet); N 1s at 405.52 eV in NH3 gas (as given by Jana and Herbert, 2023).", "known_errors": "Our lab check was on faces of metals, clean and with atoms or small molecules. r²SCAN missed 19 measured shifts of the substrate's own top atoms by 0.07 eV on average, or 20% of their mean size (RPBE by 0.06 eV and PBEsol by 0.06 eV), and by 0.1 at most, and had the right sign in 15 of the 15 of 0.2 eV or more. It missed 34 binding energies by 0.20 eV on average, or 0.05% (RPBE by 0.26 eV and PBEsol by 0.27 eV), and by 0.7 at most. In a change of those from one species or surface to another it missed by 0.29 eV, or 23% of the changes' mean size. That met our own marks. It had no case like this one, with such a species on this sort of substrate, so these values' errors may be larger. The scale of Ti is set in a metallic crystal, and carries over to other materials less well. On such scales r²SCAN's binding energies of gases were off from measurements by -0.1 to +0.1 eV for Sn, -1.2 to -0.3 eV for Ti, -1.1 to -0.3 eV for Cr, +0.3 to +0.4 eV for Fe and +0.2 to +0.9 eV for Co (at most 0.3%), and no other element was tested. A distance between such a line and another element's has that error too, and shifts between like compounds should be surer. On the molecules by which we chose the PAW files, r²SCAN's shifts differed on average from those of all-electron PySCF, whose whole core relaxes, by 0.03 eV for F (3%; 8 molecules; 0.01 eV in the final-state part alone), 0.03 eV for O (2%; 8 molecules; 0.05 eV in the final-state part alone), 0.05 eV for C (1%; 10 molecules; 0.03 eV in the final-state part alone), 0.09 eV for Ti (3%; 3 molecules; 0.10 eV in the final-state part alone) and 0.04 eV for N (1%; 8 molecules; 0.02 eV in the final-state part alone). In tests on Al, Cu or Ru, a line moved by 0.02 eV on average and 0.07 at most with the holes twice as far apart, at the same coverage (6 holes, in PBEsol); by 0.01 eV on average and 0.02 at most with a finer k-mesh (6 holes, in PBEsol); by 0.04 eV on average and 0.14 at most with a cutoff of 600 eV and exact projectors (6 holes, in r²SCAN). At the top of a tall species the holes' distance moved one by 0.11 eV. No thicker slab of a metal was tested. No shift of a surface species from a free molecule was checked against measurements, and such a one also has the error of the face's vacuum level. The lines are for this coverage, and include the field of the species in the other cells. In three PBEsol tests outside metals, a quarter of the coverage moved a line by 0.14 to 0.37 eV, or 14 to 27% of the species' change to the vacuum level. A line also depends on its structure: bonds 0.02 Å shorter moved one molecule's Hf 4f by 0.22 eV.", "substrate": {"about": "Its own lines are of a hole in a supercell of 128 atoms of the bulk crystal, at the slab's calculated lattice. The scales' crystals have lattices of their own, so even a pure metal's line can differ a little from the one that sets its scale.", "binding_energy_eV": {"Ti 2p3/2": {"r²SCAN": 454.73, "RPBE": 454.75, "PBEsol": 454.76}, "N 1s": {"r²SCAN": 397.22, "RPBE": 397.22, "PBEsol": 397.43}}, "clean_face's_work_function_eV": {"r²SCAN": 2.71, "RPBE": 2.63, "PBEsol": 2.91}, "work_function_with_the_species_in_r²SCAN_eV": 3.13}, "lines": [{"line": "F 1s", "atom": "F1", "which_is": "F in CF3COOH, bonded to C, and to Ti of the surface", "atoms_like_it_with_itself": 2, "bond_lengths_ang": {"C": [1.37], "surface Ti": [2.53]}, "height_over_the_clean_face's_outermost_heavy_atom_ang": 2.3, "binding_energy_eV": {"r²SCAN": 689.21, "RPBE": 688.91, "PBEsol": 688.92}, "shifts": [{"from": "free CF3COOH's F bonded to C", "eV": {"r²SCAN": -2.66, "RPBE": -2.83, "PBEsol": -2.71}, "initial-state_part_in_r²SCAN_eV": -0.2, "final-state_part_in_r²SCAN_eV": -2.46}], "in_r²SCAN": {"bader_charge_without_and_with_the_hole_e": [-0.68, 0.0], "species'_gain_of_bader_electrons_with_the_hole": 0.47, "correction_for_the_hole's_images_already_included_eV": -0.05}}, {"line": "O 1s", "atom": "O2", "which_is": "O in CF3COOH, bonded to C, and to Ti of the surface", "atoms_like_it_with_itself": 1, "bond_lengths_ang": {"C": [1.32], "surface Ti": [2.03]}, "height_over_the_clean_face's_outermost_heavy_atom_ang": 1.9, "binding_energy_eV": {"r²SCAN": 531.7, "RPBE": 531.55, "PBEsol": 531.67}, "shifts": [{"from": "free CF3COOH's O bonded to C", "eV": {"r²SCAN": -5.06, "RPBE": -5.1, "PBEsol": -4.91}, "initial-state_part_in_r²SCAN_eV": -2.02, "final-state_part_in_r²SCAN_eV": -3.04}], "in_r²SCAN": {"bader_charge_without_and_with_the_hole_e": [-1.23, -0.74], "species'_gain_of_bader_electrons_with_the_hole": 0.53, "correction_for_the_hole's_images_already_included_eV": -0.03}}, {"line": "C 1s", "atom": "C3", "which_is": "C in CF3COOH, bonded to 2 O and C, and to N of the surface", "atoms_like_it_with_itself": 1, "bond_lengths_ang": {"O": [1.32, 1.51], "C": [1.54], "surface N": [1.46]}, "height_over_the_clean_face's_outermost_heavy_atom_ang": 1.7, "binding_energy_eV": {"r²SCAN": 289.42, "RPBE": 289.14, "PBEsol": 289.2}, "shifts": [{"from": "free CF3COOH's C bonded to 2 O and C", "eV": {"r²SCAN": -4.27, "RPBE": -4.25, "PBEsol": -4.14}, "initial-state_part_in_r²SCAN_eV": -0.94, "final-state_part_in_r²SCAN_eV": -3.33}], "in_r²SCAN": {"bader_charge_without_and_with_the_hole_e": [1.49, 0.3], "species'_gain_of_bader_electrons_with_the_hole": 0.96, "correction_for_the_hole's_images_already_included_eV": -0.02}}, {"line": "O 1s", "atom": "O4", "which_is": "O in CF3COOH, bonded to H and C, and to Ti of the surface", "atoms_like_it_with_itself": 1, "bond_lengths_ang": {"H": [0.97], "C": [1.51], "surface Ti": [2.18]}, "height_over_the_clean_face's_outermost_heavy_atom_ang": 2.0, "binding_energy_eV": {"r²SCAN": 533.76, "RPBE": 533.55, "PBEsol": 533.61}, "shifts": [{"from": "free CF3COOH's O bonded to H and C", "eV": {"r²SCAN": -4.9, "RPBE": -4.99, "PBEsol": -4.8}, "initial-state_part_in_r²SCAN_eV": -1.82, "final-state_part_in_r²SCAN_eV": -3.08}], "in_r²SCAN": {"bader_charge_without_and_with_the_hole_e": [-1.15, -0.85], "species'_gain_of_bader_electrons_with_the_hole": 0.58, "correction_for_the_hole's_images_already_included_eV": -0.02}}, {"line": "F 1s", "atom": "F5", "which_is": "F in CF3COOH, bonded to C", "atoms_like_it_with_itself": 1, "bond_lengths_ang": {"C": [1.32]}, "height_over_the_clean_face's_outermost_heavy_atom_ang": 3.9, "doubt": "With a hole in every cell the work function is under 2 eV, so the species probably draws too many electrons. In one such test, putting the holes twice as far apart cut those by 30%, and the line by 0.11 eV.", "binding_energy_eV": {"r²SCAN": 689.65, "RPBE": 689.38, "PBEsol": 689.39}, "shifts": [{"from": "free CF3COOH's F bonded to C", "eV": {"r²SCAN": -2.21, "RPBE": -2.36, "PBEsol": -2.24}, "initial-state_part_in_r²SCAN_eV": -0.36, "final-state_part_in_r²SCAN_eV": -1.85}], "in_r²SCAN": {"bader_charge_without_and_with_the_hole_e": [-0.66, 0.0], "species'_gain_of_bader_electrons_with_the_hole": 0.57, "correction_for_the_hole's_images_already_included_eV": -0.13}}, {"line": "C 1s", "atom": "C6", "which_is": "C in CF3COOH, bonded to 3 F and C", "atoms_like_it_with_itself": 1, "bond_lengths_ang": {"F": [1.32, 1.37, 1.37], "C": [1.54]}, "height_over_the_clean_face's_outermost_heavy_atom_ang": 2.6, "binding_energy_eV": {"r²SCAN": 292.79, "RPBE": 292.35, "PBEsol": 292.38}, "shifts": [{"from": "free CF3COOH's C bonded to 3 F and C", "eV": {"r²SCAN": -3.63, "RPBE": -3.75, "PBEsol": -3.63}, "initial-state_part_in_r²SCAN_eV": -0.86, "final-state_part_in_r²SCAN_eV": -2.77}], "in_r²SCAN": {"bader_charge_without_and_with_the_hole_e": [1.75, 0.78], "species'_gain_of_bader_electrons_with_the_hole": 0.73, "correction_for_the_hole's_images_already_included_eV": -0.03}}, {"line": "Ti 2p3/2", "atom": "Ti7", "which_is": "surface Ti bonded to 5 N, and to F of the species", "atoms_like_it_with_itself": 2, "bond_lengths_ang": {"N": [2.02, 2.02, 2.12, 2.13, 2.25], "species F": [2.5]}, "height_over_the_clean_face's_outermost_heavy_atom_ang": -0.1, "binding_energy_eV": {"r²SCAN": 454.72, "RPBE": 454.73, "PBEsol": 454.73}, "shifts": [{"from": "the substrate's own line", "eV": {"r²SCAN": -0.01, "RPBE": -0.03, "PBEsol": -0.03}, "initial-state_part_in_r²SCAN_eV": 0.07, "final-state_part_in_r²SCAN_eV": -0.08}], "in_r²SCAN": {"bader_charge_without_and_with_the_hole_e": [1.82, 1.44], "correction_for_the_hole's_images_already_included_eV": 0.0}}, {"line": "N 1s", "atom": "N8", "which_is": "surface N bonded to 5 Ti, and to C of the species", "atoms_like_it_with_itself": 1, "bond_lengths_ang": {"Ti": [2.21, 2.25, 2.28, 2.32, 2.49], "species C": [1.46]}, "height_over_the_clean_face's_outermost_heavy_atom_ang": 0.3, "binding_energy_eV": {"r²SCAN": 397.73, "RPBE": 397.64, "PBEsol": 397.85}, "shifts": [{"from": "the substrate's own line", "eV": {"r²SCAN": 0.51, "RPBE": 0.42, "PBEsol": 0.41}, "initial-state_part_in_r²SCAN_eV": 0.06, "final-state_part_in_r²SCAN_eV": 0.45}], "in_r²SCAN": {"bader_charge_without_and_with_the_hole_e": [-1.57, -1.34], "correction_for_the_hole's_images_already_included_eV": -0.01}}, {"line": "Ti 2p3/2", "atom": "Ti9", "which_is": "surface Ti bonded to 5 N, and to O of the species", "atoms_like_it_with_itself": 2, "bond_lengths_ang": {"N": [2.0, 2.05, 2.1, 2.17, 2.28], "species O": [2.18]}, "height_over_the_clean_face's_outermost_heavy_atom_ang": -0.1, "binding_energy_eV": {"r²SCAN": 454.8, "RPBE": 454.8, "PBEsol": 454.8}, "shifts": [{"from": "the substrate's own line", "eV": {"r²SCAN": 0.07, "RPBE": 0.04, "PBEsol": 0.04}, "initial-state_part_in_r²SCAN_eV": 0.15, "final-state_part_in_r²SCAN_eV": -0.08}], "in_r²SCAN": {"bader_charge_without_and_with_the_hole_e": [1.86, 1.48], "range_of_the_like_atoms'_initial-state_shifts_from_this_one_eV": [0.0, 0.22], "correction_for_the_hole's_images_already_included_eV": 0.0}}], "agreement_of_the_functionals": {"shifts_whose_sign_they_agree_on": 7, "shifts_whose_sign_they_disagree_on": 0, "other_shifts_within_0.1_eV_of_zero_in_one_or_more": 2, "their_mean_span": "0.12 eV, or 5% of the shifts' mean size"}, "clean_face's_top_atoms'_binding_energies_in_r²SCAN_eV": ["N bonded to 5 Ti, 0.0 Å deep: 396.83", "Ti bonded to 5 N, 0.2 Å deep: 454.80", "N bonded to 6 Ti, 2.2 Å deep: 397.44", "Ti bonded to 6 N, 2.2 Å deep: 454.55"], "structure": {"about": "In Å, with z along the outward normal. The atoms with lines are numbered, and the rest of the species and the slab's nearest atoms follow.", "cell_ang": [[10.77, 0.0, 0.0], [0.0, 10.77, 0.0], [0.0, 0.0, 21.0]], "atoms": ["F1 0.00 0.00 0.00", "O2 3.50 0.34 -0.44", "C3 2.29 -0.12 -0.69", "O4 2.22 -1.59 -0.35", "F5 1.49 0.37 1.53", "C6 1.24 0.51 0.24", "Ti7 1.46 2.19 -2.48", "N8 1.85 0.02 -2.08", "Ti9 2.30 -2.18 -2.45", "F 1.17 1.85 -0.02", "H 3.05 -1.73 0.13", "N 2.73 -4.14 -2.34", "N 1.49 2.08 -4.50", "N 1.06 4.17 -2.35", "Ti 4.11 0.47 -2.37", "N 2.31 -2.04 -4.49", "N 0.22 -2.48 -2.38", "N 3.56 2.53 -2.40", "N -0.60 1.69 -2.39", "N 4.40 -1.65 -2.40", "Ti -0.27 -0.39 -2.48", "Ti 1.90 0.02 -4.56", "Ti 1.06 4.14 -4.51", "Ti 2.72 -4.10 -4.52", "Ti 0.64 -4.56 -2.51", "Ti -0.57 1.67 -4.51", "Ti 0.25 -2.45 -4.51", "Ti 3.55 2.48 -4.51", "Ti -1.02 3.75 -2.52", "Ti 3.15 4.60 -2.52", "Ti 4.81 -3.71 -2.52", "Ti 4.36 -1.62 -4.51", "N -0.17 -0.39 -4.49", "N 3.96 0.43 -4.46", "N 6.06 0.86 -2.34"]}, "run_times": ["the ground state of a slab in VASP, in PBEsol and then RPBE and then r²SCAN (112 atoms): 3,741 s on 16 vCPUs (AMD EPYC).", "a core hole of a slab in VASP, in PBEsol and then RPBE and then r²SCAN, 9 runs (112 atoms): 2,318 to 5,230 s each on 16 vCPUs (AMD EPYC)."]}